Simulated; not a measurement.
{"formula": "Cs2NaInF6", "space_group": "Fm-3m", "property": "electronic permittivity and Born charges", "method": {"name": "HSE06 perturbation theory, with the ions held, on the structure from r²SCAN", "program": "dft", "known_error": "In our tests of HSE06 on 19 crystals without moments, the electronic permittivity was typically 2% from the measured one, and at worst 35% too low."}, "notes": ["The indices and the reflectance, at normal incidence, hold well below the gap and above the vibrations, and the polarisability is by Clausius and Mossotti's relation.", "Tensors have x along a and y in the plane of a and b, and a Born tensor is that of the atom at its site's listed position, with a row for each direction of the field.", "The structure's stability wasn't tested in HSE06.", "The remaining notes are on the crystal's structure and ground state.", "The gap of a halide in r²SCAN is typically 25 to 35% too narrow, by our tests."], "values": {"electronic_permittivity": 2.21, "refractive_index": 1.49, "principal_refractive_indices": [1.488, 1.488, 1.488], "birefringence": 0.0, "reflectance_below_the_gap": 0.038, "electronic_polarisability_Å3_per_formula_unit": 12.1, "electronic_permittivity_tensor": [[2.21, 0, 0], [0, 2.21, 0], [0, 0, 2.21]], "born_charges_e": [{"site": "Cs", "mean": 1.33}, {"site": "Na", "mean": 1.2}, {"site": "In", "mean": 3.0}, {"site": "F", "mean": -1.14, "tensor": [[-1.33, 0, 0], [0, -1.05, 0], [0, 0, -1.05]]}]}, "structure": {"cell": {"a": 8.885}, "sites": [["Cs", "8c", 0.25, 0.25, 0.25], ["Na", "4a", 0, 0, 0], ["In", "4b", 0.5, 0.5, 0.5], ["F", "24e", 0.2644, 0, 0]], "relaxed_in": "r²SCAN", "starting_structure": "a measured one from the Crystallography Open Database"}, "ground_state": {"method": "r²SCAN", "program": "dft", "energy_above_hull_meV_per_atom": 0, "magnetic_order": "none"}, "run_times": {"this_property": ["HSE06 single point (10 atoms, 16 k-points): 6 s on 16 vCPUs (AMD EPYC).", "HSE06 DFPT permittivity and Born charges with their ground state (10 atoms, 16 k-points, further k-points of its own for the field's response): 25 s on 16 vCPUs (AMD EPYC).", "Together these used 8.3 vCPU-minutes."]}}